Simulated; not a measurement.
{"formula": "Na2LiTl3I6", "space_group": "C2/m", "property": "electric field gradients and quadrupole couplings", "method": {"name": "r²SCAN+rVV10", "program": "dft", "known_error": "In our tests on 74 crystals, 83 quadrupole couplings of various elements lay typically 10% from the measured ones, and within 25% four times in five, though small ones can be far off."}, "notes": ["The gradients are for atoms at rest. Vzz is the tensor's principal value of largest size. A coupling is the size of eQVzz/h, for the isotope's tabulated quadrupole moment Q (Stone, IAEA, INDC(NDS)-0833, 2021). A site's number counts its element's sites in the structure's order.", "Spin–orbit coupling is left out, which can move the gradients at and beside Tl and I. In our tests it moved some heavy elements' by next to nothing, and Bi's in Bi₂Se₃ by over half.", "We haven't compared a gradient at Tl1 and Tl2 with measurement, so the known error doesn't cover it.", "The remaining notes are on the crystal's structure and ground state.", "Without spin–orbit coupling, the gap in r²SCAN+rVV10 of a halide of Tl or Pb is typically about 10% too narrow.", "With spin–orbit coupling a gap in r²SCAN+rVV10 is usually too narrow, so it needn't be nearer the real one than the gap without."], "values": {"sites": {"Na": {"Vzz_1e21_V_per_m2": 0.116, "asymmetry": 0.46, "isotope": "23Na", "quadrupole_coupling_size_MHz": 0.292, "highest_NQR_line_MHz": 0.151}, "Li": {"Vzz_1e21_V_per_m2": 0.016, "asymmetry": 0.22, "isotope": "7Li", "quadrupole_coupling_size_MHz": 0.016, "highest_NQR_line_MHz": 0.008}, "Tl1": {"Vzz_1e21_V_per_m2": -4.55, "asymmetry": 0.1}, "Tl2": {"Vzz_1e21_V_per_m2": -3.93, "asymmetry": 0.0}, "I1": {"Vzz_1e21_V_per_m2": 3.39, "asymmetry": 0.09, "Vzz_axis": "at 47° to its shortest bond (to Li)", "isotope": "127I", "quadrupole_coupling_size_MHz": 56.3, "highest_NQR_line_MHz": 16.9}, "I2": {"Vzz_1e21_V_per_m2": 3.61, "asymmetry": 0.09, "Vzz_axis": "at 39° to its shortest bond (to Li)", "isotope": "127I", "quadrupole_coupling_size_MHz": 60.0, "highest_NQR_line_MHz": 18.0}}}, "structure": {"cell": {"a": 7.964, "b": 13.714, "c": 8.359, "beta": 108.43}, "sites": [["Na", "4g", 0, 0.3351, 0], ["Li", "2a", 0, 0, 0], ["Tl", "2d", 0, 0.5, 0.5], ["Tl", "4h", 0, 0.1728, 0.5], ["I", "4i", 0.2476, 0, 0.7749], ["I", "8j", 0.2309, 0.1601, 0.2135]], "relaxed_in": "r²SCAN+rVV10", "starting_structure": "a calculated one from the Alexandria database"}, "ground_state": {"method": "r²SCAN+rVV10", "program": "dft", "energy_above_hull_meV_per_atom": 24, "magnetic_order": "none"}, "notes_on_the_results": {"notes": ["By Löwdin's projections, I1's p orbital along the axis of Vzz holds 1.80 electrons, and the two across it 1.83 each on average; I2's p orbital along the axis of Vzz holds 1.80 electrons, and the two across it 1.83 each on average. These counts move charge from anions to cations, so they compare only between sites with like neighbours, and to about 0.03 electron. In our tests an imbalance of under 0.2 electron followed the gradient poorly."]}, "run_times": {"this_property": ["r²SCAN+rVV10 single point with electric field gradients (12 atoms, 100 k-points): 20 s on 16 vCPUs (Intel Xeon).", "r²SCAN+rVV10 single point (12 atoms, 100 k-points): 27 s on 16 vCPUs (Intel Xeon).", "Together these used 13 vCPU-minutes."]}}